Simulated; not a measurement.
{"formula": "C18H15Cl6NO5", "space_group": "P1", "property": "orbital make-up of the electronic states", "method": {"name": "r²SCAN+rVV10, with Löwdin's projections of the states", "program": "our DFT code", "known_error": "In our tests on 61 crystals, our DFT code and VASP agreed within 0.05 eV on a centre and 1 point on a share nine times in ten, but another choice of orbitals often changes a share by 10 to 60% of itself, and typically moves a centre by 0.1 eV, or by 0.3 for an early metal's d and 0.7 for a metal's p."}, "notes": ["Our DFT code projects the states on free atoms' orbitals, made orthogonal by Löwdin's method, and our own script averages over energy, so counts and shares are approximate.", "A shell's centre is the mean energy of the middle 80% of its filled states, over all its element's atoms, and its marks are the means around their 10% and 90% points. Its count includes its share of the bonds, so a formally empty shell has one too.", "Energies are from the valence-band top, and states are counted down to −12 eV. A shell may have gaps between its marks, so its centre is a mean and needn't be a level. Weight in a distant band can pull a mark far out, and the centre too.", "The shares of the highest filled and the lowest empty state are means over any states that are degenerate with them. Those within 0.3 eV can differ, since a flatter band nearby can outweigh that state.", "The rest of the states lies in shells that aren't named, such as most elements' outer s, or in no orbital, as between the atoms.", "The remaining notes are on the crystal's structure and ground state.", "In a crystal of molecules, the gap in r²SCAN+rVV10 was typically 35 to 45% narrower than by G₀W₀ in our tests."], "caution": "Some of these results are doubtful; see the notes after them.", "values": {"filled_shells": {"C 2p": {"electrons_per_atom": 2.5, "centre_eV": -5.74, "lower_mark_eV": -9.7, "upper_mark_eV": -1.8}, "H 1s": {"electrons_per_atom": 0.6, "centre_eV": -6.09, "lower_mark_eV": -10.2, "upper_mark_eV": -3.8}, "O 2p": {"electrons_per_atom": 4.5, "centre_eV": -5.29, "lower_mark_eV": -9.4, "upper_mark_eV": -2.4}, "N 2p": {"electrons_per_atom": 3.7, "centre_eV": -5.58, "lower_mark_eV": -10.4, "upper_mark_eV": -0.3}, "Cl 3p": {"electrons_per_atom": 5.0, "centre_eV": -3.71, "lower_mark_eV": -7.1, "upper_mark_eV": -1.9}}, "shares_within_0.3_eV_of_the_valence_band_top_percent": {"C 2p": 51, "N 2p": 26, "Cl 3p": 16, "O 2p": 2, "H 1s": 1, "the rest": 3}, "shares_within_0.3_eV_of_the_conduction_band_bottom_percent": {"C 2p": 73, "O 2p": 12, "Cl 3p": 3, "H 1s": 2, "the rest": 9}, "shares_of_the_highest_filled_state_percent": {"C 2p": 52, "N 2p": 25, "Cl 3p": 17, "O 2p": 2, "H 1s": 1, "the rest": 3}, "shares_of_the_lowest_empty_state_percent": {"C 2p": 77, "O 2p": 9, "Cl 3p": 3, "H 1s": 2, "the rest": 9}}, "structure": {"cell": {"a": 7.177, "b": 7.045, "c": 10.805, "alpha": 99.06, "beta": 104.46, "gamma": 100.96}, "sites": [["C", "1a", 0, 0, 0], ["C", "1a", -0.0185, 0.4818, 0.5849], ["C", "1a", 0.0092, 0.4897, 0.7168], ["C", "1a", 0.0354, 0.9956, 0.8668], ["C", "1a", 0.0389, 0.0082, 0.2683], ["C", "1a", 0.0664, 0.0181, 0.4015], ["C", "1a", 0.1421, 0.5455, 0.5392], ["C", "1a", 0.1994, 0.0719, 0.2221], ["C", "1a", 0.1969, 0.5631, 0.8093], ["C", "1a", 0.2544, 0.0897, 0.4901], ["C", "1a", 0.3293, 0.6195, 0.6286], ["C", "1a", 0.3562, 0.6297, 0.7614], ["C", "1a", 0.3884, 0.1423, 0.3122], ["C", "1a", 0.3805, 0.6374, 0.1729], ["C", "1a", 0.4156, 0.1501, 0.4441], ["C", "1a", 0.408, 0.6362, 0.037], ["C", "1a", 0.5419, 0.4978, 0.018], ["C", "1a", 0.8693, 0.1423, 0.0161], ["H", "1a", 0.1018, 0.1443, 0.8595], ["H", "1a", 0.1372, 0.9023, 0.8555], ["H", "1a", 0.11, 0.4871, 0.9641], ["H", "1a", 0.2815, 0.7319, 0.1896], ["H", "1a", 0.3147, 0.4881, 0.1796], ["H", "1a", 0.4842, 0.7849, 0.0338], ["H", "1a", 0.504, 0.6909, 0.8273], ["H", "1a", 0.5218, 0.6934, 0.2485], ["H", "1a", 0.562, 0.203, 0.5128], ["H", "1a", 0.6015, 0.1674, 0.9611], ["H", "1a", 0.8096, 0.4768, 0.0752], ["H", "1a", 0.8354, 0.4266, 0.5161], ["H", "1a", 0.8965, 0.936, 0.789], ["H", "1a", 0.8909, 0.948, 0.2026], ["H", "1a", 0.9267, 0.8526, 0.0072], ["O", "1a", 0.1886, 0.0687, 0.0948], ["O", "1a", 0.4789, 0.3266, 0.9553], ["O", "1a", 0.681, 0.0615, 0.9611], ["O", "1a", 0.7295, 0.5795, 0.0805], ["O", "1a", 0.9391, 0.3179, 0.0696], ["N", "1a", 0.2177, 0.5763, 0.9403], ["Cl", "1a", 0.104, 0.5289, 0.3737], ["Cl", "1a", 0.293, 0.1073, 0.6554], ["Cl", "1a", 0.5328, 0.6997, 0.5759], ["Cl", "1a", 0.5914, 0.2195, 0.2579], ["Cl", "1a", 0.8045, 0.4085, 0.7699], ["Cl", "1a", 0.864, 0.939, 0.4551]], "relaxed_in": "r²SCAN+rVV10", "starting_structure": "a measured one from the Crystallography Open Database"}, "ground_state": {"method": "r²SCAN+rVV10", "program": "our DFT code", "energy_above_hull_meV_per_atom": 242, "magnetic_order": "none"}, "notes_on_the_results": {"notes": ["What a shell has below the lowest energy that is counted, as in the 2s bands of N, O and F, is left out, so its count can be short. That limit may run through a band here, so the marks and centres of H 1s and N 2p may depend on it."]}, "run_times": {"this_property": ["Our DFT code, r²SCAN+rVV10 single point with density of states (45 atoms, 48 k-points, 432-point k-mesh for the density of states): 2.7 min on 16 vCPUs (AMD EPYC)."]}}